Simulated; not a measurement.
{"formula": "SrTeO4", "space_group": "Pbcn", "property": "band gap under pressure", "method": {"name": "r²SCAN, from cells of slightly less and more volume with the shape and atoms relaxed, at 0 K", "program": "dft", "known_error": "In our tests of r²SCAN on nine mostly stiff crystals without moments, the gap's dE/d ln V was on average 1.0 eV from the measured one and its dE/dP 7 meV per GPa, though a soft crystal's error per GPa can be many times that."}, "notes": ["The slopes leave out spin–orbit coupling, which can change them.", "The remaining notes are on the crystal's structure and ground state.", "The gap in r²SCAN is typically 20 to 30% too narrow, by our tests."], "values": {"gap_slope_with_pressure_meV_per_GPa": 43.7, "gap_slope_with_log_volume_eV": -3.61, "least_direct_gap_slope_with_log_volume_eV": -3.51, "hydrostatic_bulk_modulus_GPa": 82.6}, "structure": {"cell": {"a": 5.6, "b": 13.15, "c": 5.03}, "sites": [["Sr", "4c", 0, 0.1664, 0.25], ["Te", "4c", 0, 0.4302, 0.25], ["O", "8d", 0.1874, 0.4577, 0.5724], ["O", "8d", 0.2143, 0.3333, 0.1314]], "relaxed_in": "r²SCAN", "starting_structure": "a measured one from the Crystallography Open Database"}, "ground_state": {"method": "r²SCAN", "program": "dft", "energy_above_hull_meV_per_atom": 0, "band_gap_eV": 3.18, "band_gap_with_spin_orbit_eV": 3.19, "magnetic_order": "none"}, "notes_on_the_results": {"notes": ["With 2% less and more volume (steps of 0.02 in ln V), and the shape and atoms relaxed, the pressure changes by +1.72 and −1.58 GPa, which is a bulk modulus of 82.6 GPa. Each 1% of volume changes a by 0.50%, b by 0.25% and c by 0.25%.", "The r²SCAN gap changes by +72 meV when squeezed and by −72 meV when stretched, so dE/d ln V is −3.61 eV and dE/dP is 43.7 meV per GPa.", "The least direct gap changes by +67 meV when squeezed and by −73 meV when stretched, so its dE/d ln V is −3.51 eV and its dE/dP is 42.5 meV per GPa."]}, "run_times": {"this_property": ["r²SCAN relaxation in a fixed cell, 6 runs (24 atoms, 100 k-points): from 15 s (2 steps) to 26 s (5 steps) on 16 vCPUs (AMD EPYC), summing to 2.0 min.", "r²SCAN single point with band energies, 3 runs (24 atoms, 24 k-points): from 10 s (bands at 37 k-points) to 13 s (bands at 34 k-points) on 16 vCPUs (AMD EPYC), summing to 34 s.", "Together these used 41 vCPU-minutes."]}}